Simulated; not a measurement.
{"material": "P6₃/mmc Tb(0001) on Fm-3m ErSb(100)", "family": "joints between two conductors", "design": {"substrate": "ErSb", "film": "Tb", "fit": 1}, "method": "One abrupt interface between two stoichiometric slabs in vacuum, at 0 K, with the film strained to the substrate. Indices are on the axes of each space group's standard setting. Each crystal was relaxed beforehand in r²SCAN+rVV10 in VASP. The learned potential PET-MAD ranked its faces and endings, and with D3 chose the arrangement, and but for magnetic metals and some other magnets set the film's thinning and inner displacements and each slab's far face, which DFT holds as they are. r²SCAN+rVV10 in our DFT code (PAW, 480 eV, dipole correction) relaxed up to 6 Å on each side of the interface, and the same atoms of each slab alone, for up to three pairs of endings. The values are those of the pair with the highest work of separation less the cost of its two cuts, which is the potential's less what the bare slabs gain in DFT.", "check_against_measurements": {"summary": "The works were compared with published values for 30 pairs. The 6 pairs of solid elements, whose values rest on estimated surface energies, were 0.27 J/m² off (root mean square), but the 24 of a metal on a carbide, nitride or boride, mostly measured as liquid drops and then raised by 28% (the median by which the solid metals' calculated surface energies exceed their liquids' measured surface tensions), were 1.3 J/m² too high on average, and their differences hardly beat predicting none (1.15 against 1.26 J/m²). The work functions of 41 faces, nearly all of elements, were 0.31 eV off, and 0.11 eV too low on average. Works between other compounds, and the distance, are unchecked. About a fifth of the library was added after this comparison: most of its magnets, ordered alloys and semimetals, every crystal of over 24 atoms, and those with Pr, Nd or a noble gas.", "properties": {"work of separation": {"bar": "missed, with an error in a change of 1.18 J/m², against a bar of 0.45 and 1.44 for predicting no change", "least_change_taken_as_resolved": "1.45 J/m²"}, "contact potential": {"bar": "missed, with an error in a change of 0.41 eV, against a bar of 0.30 and 0.82 for predicting no change", "least_change_taken_as_resolved": "0.45 eV"}}}, "known_limit": "Where our DFT code holds a lanthanide's 4f shell in the core, it uses pslibrary's PAW files with an added f projector. That projector was set by agreement with VASP, so a repeat in VASP isn't wholly independent.", "warnings": ["The 4f electrons of Tb and Er are held in the core, as for a trivalent atom, by pslibrary's PAW files with an added f projector that was set by agreement with VASP.", "Nothing tests how far the two crystals would react in time, or whether this interface could be grown. Other faces, endings or oxygen contents can give very different values."], "caution": "Some of these results are doubtful; see the notes after them.", "substrate": {"formula": "ErSb", "space_group": "Fm-3m", "lattice_lengths_A": [6.12, 6.12, 6.12], "face": "(100)", "cells_in_the_ending": 1, "outer_planes_before_relaxing": "ErSb, ErSb at 3.1 Å", "on_the_relaxed_bare_face": "each element's outermost atom lies at a depth of 0.0 Å for Sb and 0.3 Å for Er", "bare_work_function_eV": 4.14}, "film": {"formula": "Tb", "space_group": "P6_3/mmc", "lattice_lengths_A": [3.636, 3.636, 5.632], "face": "(0001)", "cells_in_the_ending": 1, "outer_planes_before_relaxing": "Tb, Tb at 2.8 Å", "note": "The lattice lengths are the unstrained crystal's, and the bare levels the strained film's.", "bare_work_function_eV": 3.37}, "fit": "5 cells of Tb(0001) on 3 of ErSb(100), with [1-100] along [001], in 56.2 Å² and 49 atoms; the film is strained by +1.0% and −2.8% in the plane and +0.8% along its normal", "values": {"work_of_separation_J_per_m2": 1.97, "shortest_distance_across_A": 3.17, "contact_potential_eV": -0.77}, "standard_errors": {}, "definitions": {"work_of_separation_J_per_m2": "The energy to part the interface into two relaxed slabs, with the film still strained.", "shortest_distance_across_A": "The shortest distance between an atom of the substrate and one of the film.", "contact_potential_eV": "The film's work function less the substrate's, on the bare faces that join."}, "search": ["the learned potential PET-MAD, with D3's dispersion, relaxed 32 placings, and has a work of separation of 1.88 J/m² for this one", "ErSb ends, before relaxing and in one cell of its face, in ErSb, ErSb at 3.1 Å", "Tb ends, before relaxing and in one cell of its face, in Tb, Tb at 2.8 Å", "the potential has no spin, and was given Y in place of Er and Y in place of Tb"], "other_endings": [], "bonding": "shortest distance across 3.17 Å (Tb–Sb, the film's atom first); contacts within 1.17 times their covalent radii and 0.7 Å of both atoms' shortest: Tb–Sb 16.0 per nm² at 3.17–3.83 Å, Tb–Er 12.5 per nm² at 3.48–3.81 Å", "structure": {"cell_A": [[4.327, 4.327, 0.0], [-8.654, 4.327, 0.0], [0.0, 0.0, 38.4]], "symbols": "Er Sb Er Sb Er Sb Er Sb Er Sb Er Sb Er Sb Er Sb Er Sb Er Sb Er Sb Er Sb Tb Tb Tb Tb Tb Tb Tb Tb Tb Tb Tb Tb Tb Tb Tb Tb Tb Tb Tb Tb Tb Tb Tb Tb Tb", "substrate_atoms": 24, "positions_from_the_learned_potential_A": [[-2.17, 6.5, 7.63], [-4.33, 4.34, 7.37], [-4.33, 4.33, 10.54], [-2.17, 6.5, 10.63], [-2.16, 6.5, 13.72], [-4.33, 4.33, 13.6], [-4.32, 4.35, 16.55], [-2.11, 6.51, 17.02], [2.16, 2.17, 7.63], [-0.0, 0.01, 7.37], [-0.0, 0.01, 10.54], [2.16, 2.17, 10.63], [2.16, 2.16, 13.72], [-0.0, 0.0, 13.62], [-4.35, 8.63, 16.57], [2.11, 2.11, 17.06], [-2.17, 2.17, 7.63], [-0.0, 4.34, 7.37], [-0.0, 4.33, 10.54], [-2.17, 2.17, 10.63], [-2.16, 2.17, 13.72], [0.0, 4.33, 13.6], [0.03, 4.33, 16.55], [-2.15, 2.21, 17.02], [3.21, 3.27, 31.03], [-3.46, 6.99, 28.28], [3.2, 3.28, 25.4], [-3.43, 6.99, 22.52], [3.18, 3.28, 19.79], [0.61, 5.87, 31.03], [-1.73, 0.94, 28.28], [0.6, 5.87, 25.4], [-1.74, 0.98, 22.52], [0.54, 5.95, 19.68], [-0.25, 2.41, 31.03], [1.73, 1.8, 28.28], [-0.26, 2.41, 25.4], [1.73, 1.8, 22.54], [-0.18, 2.34, 19.61], [-6.31, 4.14, 31.03], [-4.33, 3.53, 28.28], [-6.32, 4.14, 25.4], [-4.34, 3.55, 22.52], [-6.36, 4.2, 19.6], [-2.85, 5.0, 31.03], [-0.87, 4.4, 28.28], [-2.86, 5.01, 25.4], [-0.85, 4.39, 22.52], [-2.77, 4.93, 19.69]], "relaxed_positions_A": [[-2.17, 6.5, 7.63], [-4.33, 4.34, 7.37], [-4.33, 4.33, 10.54], [-2.17, 6.5, 10.63], [-2.16, 6.49, 13.69], [-4.33, 4.33, 13.59], [-4.31, 4.34, 16.5], [-2.11, 6.49, 16.95], [2.16, 2.17, 7.63], [-0.0, 0.01, 7.37], [-0.0, 0.01, 10.54], [2.16, 2.17, 10.63], [2.17, 2.17, 13.69], [0.01, 0.0, 13.59], [-4.34, 8.62, 16.51], [2.11, 2.11, 16.97], [-2.17, 2.17, 7.63], [-0.0, 4.34, 7.37], [-0.0, 4.33, 10.54], [-2.17, 2.17, 10.63], [-2.16, 2.16, 13.69], [0.0, 4.32, 13.58], [0.01, 4.32, 16.5], [-2.15, 2.19, 16.93], [3.21, 3.28, 30.85], [-3.46, 7.0, 28.1], [3.2, 3.29, 25.21], [-3.42, 7.0, 22.36], [3.21, 3.35, 19.67], [0.62, 5.88, 30.85], [-1.73, 0.95, 28.1], [0.61, 5.88, 25.21], [-1.75, 1.02, 22.36], [0.45, 5.96, 19.57], [-0.25, 2.42, 30.85], [1.73, 1.81, 28.1], [-0.26, 2.42, 25.21], [1.74, 1.82, 22.36], [-0.16, 2.34, 19.48], [-6.31, 4.15, 30.85], [-4.32, 3.54, 28.1], [-6.32, 4.15, 25.21], [-4.34, 3.58, 22.44], [-6.36, 4.23, 19.48], [-2.84, 5.01, 30.85], [-0.86, 4.41, 28.1], [-2.85, 5.02, 25.21], [-0.82, 4.41, 22.42], [-2.79, 4.85, 19.61]], "largest_force_eV_per_A": 0.03}, "notes_on_the_results": {"warnings": ["ErSb has few states at its Fermi level, which its faces, strain or doping can therefore move, and it's calculated without spin–orbit coupling."]}, "run_times": ["structure search with the learned potential PET-MAD and D3 (49 atoms): 61 s on 16 vCPUs (AMD EPYC).", "r²SCAN+rVV10 relaxation of a slab in our DFT code, 3 runs (24 to 49 atoms): 43 to 136 s each on 16 vCPUs (Intel Xeon).", "r²SCAN+rVV10 single point of a slab in our DFT code, 3 runs (24 to 49 atoms): 185 to 418 s each on 16 vCPUs (Intel Xeon)."]}